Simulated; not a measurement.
{"material": "amorphous SiO₂/largely crystalline HfO₂ with an oxide layer of 75% Sn and 25% Li", "family": "dipole layers between amorphous silica and largely crystalline hafnia", "design": {"dopant": "Sn", "codopant": "Li", "share": 25}, "added_cations_1e14_per_cm2": {"Li": 1.81, "Sn": 5.44}, "method": "Learned potentials made this structure. NEP89 quenched the two films, and PET-MAD relaxed them, and then, with every mass set to 25 u, melted the middle of the stack at 5000 K, held it at 3200 K for 4.5 ps, cooled it to 1400 K in 9 ps and then to 100 K, and relaxed it. r²SCAN at 500 eV (PAW, Γ point, dipole correction) then relaxed it for up to 12 steps, towards 0.12 eV/Å. Atoms tagged 0 stayed where the potentials put them, and those tagged 2 moved as one body. The undoped stacks' and crystalline oxides' values were calculated beforehand in the DFT code, with the same PAW files. A threshold shift is the vacuum step of a blank, which is the same stack with a layer of HfO₂, less this stack's.", "check_against_measurements": "This method missed its check: for six elements, differences between mean shifts were 0.32 V off, where 0.25 was allowed and predicting no change gives 0.44. That supports a large change's direction, and not its size. The other quantities are unchecked. No measured shift was compared for Li. No measured shift was compared for Sn.", "limits": "There is no silicon channel, gate metal or fixed charge, and the layer was put at the interface by hand. The potentials have no explicit long-range electrostatics. PET-MAD's energies favour large dipoles more than r²SCAN's do, so it probably exaggerates differences between layers. The slab's free faces can set its gap. The melt's height is fixed by an assumed volume for each oxide, which the added thickness mostly repeats.", "note": "This is one small glass. Its step scatters from glass to glass by 0.6 to 1.2 V, depending on the layer, so only the mean of many is a prediction. A state's shares are as the DFT code divides it among the atoms, and another division would give other shares.", "zero_of_the_shifts": "The blank only adds HfO₂ to HfO₂, which should shift nothing, yet its vacuum step lies 0.26 ± 0.05 V from that of the stack with no layer, for an unknown cause. So the zero of these shifts is unsure by about that much, and those from the blank were mostly more negative than the measured ones.", "threshold_shift_of_all_cells_V": {"mean": -0.307, "standard_error": 0.076, "cells": 122, "mean_from_the_stack_with_no_layer": -0.059}, "r2SCAN": {"vacuum_step_hafnia_less_silica_eV": -1.919, "slab_gap_eV": 3.22, "highest_filled_state_shares": {"O": 0.96, "Si": 0.0, "Hf": 0.01, "Sn": 0.02, "Li": 0.0}, "lowest_empty_state_shares": {"O": 0.59, "Si": 0.04, "Hf": 0.02, "Sn": 0.34, "Li": 0.01}, "threshold_shift_V": 0.275, "largest_force_left_eV_per_angstrom": 0.116, "dopants": {"Li": {"effective_coordination_number": 3.01, "oxygen_bond_angstrom": 1.984, "share_of_its_oxygens_on_Si": 0.17, "share_of_its_oxygens_on_Hf": 1.0}, "Sn": {"effective_coordination_number": 4.44, "oxygen_bond_angstrom": 1.99, "share_of_its_oxygens_on_Si": 0.43, "share_of_its_oxygens_on_Hf": 0.48}}, "Si_O_Si_bridges": 40, "oxygens_on_one_Si": 16, "O_O_bonds": 0}, "structure_from_the_learned_potentials": {"cell_angstrom": [10.5, 10.5, 29.0], "elements": "O Si Si O O Si Si O O Si O O Si O O O O O Si O O O O O O O O O Si O O Si O O O Si Si O O O Si O O O Si O O Si O O Si Si Si O Si O O O O Si O O Si Si Si O Si Si O O O O O O Hf O Hf Hf O O O O Hf Hf O Hf O O O O O O Hf Hf O O Hf Hf O O Hf O O Hf Hf O O O O Hf Hf O O Hf O O Hf O O O O O Hf O O Hf O Hf O Hf O O O O Hf O O O Hf O O O O Hf Sn O O O O Sn Li O Li Sn O O Sn Sn O O Sn O O O O", "tags": "011101000001011010001111010101010000000011110111101000111001010111011001112211222121221112221211221122122221111211211122121212111222221211221121111111111111111111111", "positions_angstrom": [[0.079, 10.281, 7.789], [8.986, 2.059, 11.009], [5.729, 6.236, 9.985], [1.22, 3.715, 10.004], [1.404, 2.57, 7.585], [6.794, 3.42, 9.219], [5.028, 10.358, 7.154], [2.867, 2.865, 5.475], [10.083, 4.404, 7.809], [9.795, 4.608, 6.198], [2.537, 8.238, 8.558], [8.133, 2.932, 9.979], [1.362, 2.436, 5.964], [0.947, 6.406, 10.234], [4.376, 1.318, 12.209], [9.0, 10.304, 5.63], [6.153, 7.696, 9.402], [5.268, 10.115, 8.733], [1.043, 3.939, 8.385], [8.203, 4.44, 5.846], [8.181, 9.426, 9.325], [6.674, 6.656, 14.321], [1.821, 4.697, 12.614], [0.728, 8.975, 10.27], [4.459, 1.349, 6.85], [7.83, 3.607, 14.994], [0.972, 0.906, 5.574], [3.608, 6.32, 13.73], [0.024, 10.211, 6.152], [3.679, 3.634, 11.135], [4.045, 9.175, 6.621], [4.982, 2.738, 11.495], [6.815, 3.069, 7.629], [0.403, 8.743, 5.63], [2.076, 5.134, 7.99], [9.358, 0.05, 8.842], [3.682, 5.298, 8.212], [0.218, 3.483, 5.437], [10.279, 6.094, 5.748], [7.656, 1.917, 5.511], [3.007, 4.864, 13.943], [7.933, 9.691, 13.759], [9.006, 7.269, 12.302], [1.803, 2.1, 11.967], [0.621, 7.326, 6.371], [4.196, 5.699, 9.689], [8.245, 1.089, 12.156], [6.515, 9.292, 9.592], [6.28, 9.784, 11.101], [2.228, 7.192, 6.16], [9.132, 0.157, 13.265], [4.264, 2.882, 6.321], [7.805, 0.562, 6.375], [8.265, 0.832, 7.92], [2.768, 1.033, 12.734], [5.637, 2.575, 10.012], [6.668, 5.035, 9.394], [6.435, 10.212, 6.371], [4.238, 3.925, 7.579], [0.508, 8.501, 16.246], [4.31, 6.599, 7.459], [9.909, 5.366, 13.789], [3.308, 7.849, 7.169], [2.093, 3.55, 11.362], [1.123, 7.73, 9.27], [9.832, 1.017, 10.069], [7.058, 3.302, 6.059], [1.113, 9.216, 11.86], [4.191, 5.888, 17.823], [5.545, 3.432, 5.442], [0.199, 7.421, 7.955], [1.433, 7.824, 12.603], [4.322, 0.404, 19.871], [10.469, 1.611, 17.481], [4.206, 3.736, 22.037], [0.324, 3.738, 23.512], [6.024, 1.898, 19.357], [5.938, 9.123, 19.344], [5.621, 5.49, 21.554], [3.091, 5.485, 21.749], [2.765, 0.234, 23.56], [9.832, 3.685, 19.969], [6.869, 1.985, 23.138], [3.04, 7.562, 18.171], [8.343, 5.486, 21.75], [6.87, 8.984, 23.138], [2.442, 10.112, 12.044], [9.77, 0.132, 19.891], [3.989, 3.614, 13.796], [8.015, 7.234, 23.561], [5.574, 3.738, 23.509], [5.618, 1.988, 21.552], [5.5, 5.717, 19.433], [1.62, 8.983, 23.139], [1.101, 9.984, 16.063], [1.552, 7.126, 19.456], [1.62, 5.484, 23.14], [4.207, 7.236, 22.039], [0.287, 3.339, 15.417], [5.396, 3.819, 16.338], [1.62, 1.985, 23.138], [0.324, 0.238, 23.511], [7.161, 8.915, 17.694], [9.457, 3.736, 22.038], [9.456, 7.237, 22.038], [0.323, 7.24, 23.514], [0.369, 1.989, 21.554], [10.114, 8.075, 14.988], [1.925, 4.541, 18.358], [0.34, 8.877, 19.459], [8.211, 7.317, 18.068], [3.092, 8.984, 21.75], [2.506, 4.779, 15.505], [8.077, 4.377, 16.95], [8.015, 0.234, 23.56], [4.326, 7.373, 19.904], [1.055, 1.467, 15.805], [4.884, 3.736, 19.632], [2.765, 7.232, 23.562], [3.092, 1.987, 21.748], [7.755, 2.686, 18.375], [8.342, 8.986, 21.749], [6.185, 10.485, 12.953], [2.766, 3.735, 23.563], [9.55, 7.18, 19.794], [9.456, 0.236, 22.036], [6.853, 7.354, 19.667], [0.438, 5.351, 19.353], [2.73, 2.024, 17.046], [4.205, 0.236, 22.037], [5.573, 0.24, 23.51], [0.371, 5.49, 21.555], [8.342, 1.987, 21.748], [5.573, 7.239, 23.513], [3.488, 0.366, 18.064], [0.37, 8.989, 21.554], [6.044, 1.148, 14.641], [5.307, 1.182, 17.665], [6.87, 5.484, 23.139], [5.62, 8.989, 21.555], [6.995, 0.258, 19.79], [7.067, 5.419, 18.236], [8.016, 3.734, 23.562], [3.454, 4.051, 17.112], [8.598, 7.018, 14.264], [9.735, 1.25, 14.331], [1.733, 7.487, 16.633], [2.446, 1.172, 14.285], [2.041, 9.564, 18.724], [0.248, 6.34, 12.122], [0.7, 5.03, 16.216], [8.302, 6.327, 16.217], [6.358, 0.153, 16.357], [9.514, 1.926, 19.097], [5.817, 6.28, 11.581], [9.756, 3.14, 11.965], [9.546, 3.335, 13.924], [5.238, 7.204, 13.166], [9.79, 5.052, 17.728], [10.361, 9.989, 12.519], [5.819, 3.093, 14.526], [4.409, 9.074, 17.775], [10.001, 8.468, 17.604], [5.013, 9.084, 13.561], [6.188, 3.142, 12.509]]}, "structure_after_r2SCAN": {"cell_angstrom": [10.5, 10.5, 29.0], "elements": "O Si Si O O Si Si O O Si O O Si O O O O O Si O O O O O O O O O Si O O Si O O O Si Si O O O Si O O O Si O O Si O O Si Si Si O Si O O O O Si O O Si Si Si O Si Si O O O O O O Hf O Hf Hf O O O O Hf Hf O Hf O O O O O O Hf Hf O O Hf Hf O O Hf O O Hf Hf O O O O Hf Hf O O Hf O O Hf O O O O O Hf O O Hf O Hf O Hf O O O O Hf O O O Hf O O O O Hf Sn O O O O Sn Li O Li Sn O O Sn Sn O O Sn O O O O", "tags": "011101000001011010001111010101010000000011110111101000111001010111011001112211222121221112221211221122122221111211211122121212111222221211221121111111111111111111111", "positions_angstrom": [[0.079, 10.281, 7.789], [8.978, 2.05, 10.945], [5.746, 6.263, 9.912], [1.164, 3.703, 9.991], [1.404, 2.57, 7.585], [6.784, 3.429, 9.195], [5.028, 10.358, 7.154], [2.867, 2.865, 5.475], [10.083, 4.404, 7.809], [9.795, 4.608, 6.198], [2.537, 8.238, 8.558], [8.119, 2.93, 9.942], [1.362, 2.436, 5.964], [1.003, 6.39, 10.203], [4.373, 1.281, 12.078], [9.0, 10.304, 5.63], [6.184, 7.68, 9.251], [5.268, 10.115, 8.733], [1.043, 3.939, 8.385], [8.203, 4.44, 5.846], [8.189, 9.429, 9.327], [6.576, 6.566, 14.168], [1.778, 4.639, 12.566], [0.664, 8.951, 10.228], [4.459, 1.349, 6.85], [7.8, 3.613, 14.8], [0.972, 0.906, 5.574], [3.524, 6.279, 13.584], [0.024, 10.211, 6.152], [3.627, 3.599, 11.04], [4.045, 9.175, 6.621], [4.942, 2.728, 11.39], [6.815, 3.069, 7.629], [0.403, 8.743, 5.63], [2.076, 5.134, 7.99], [9.358, 0.05, 8.842], [3.682, 5.298, 8.212], [0.218, 3.483, 5.437], [10.279, 6.094, 5.748], [7.656, 1.917, 5.511], [2.961, 4.814, 13.872], [7.881, 9.646, 13.639], [8.94, 7.214, 12.098], [1.792, 2.038, 11.894], [0.621, 7.326, 6.371], [4.211, 5.7, 9.683], [8.206, 1.077, 12.064], [6.521, 9.26, 9.537], [6.245, 9.671, 11.061], [2.228, 7.192, 6.16], [9.079, 0.134, 13.173], [4.264, 2.882, 6.321], [7.805, 0.562, 6.375], [8.265, 0.832, 7.92], [2.781, 0.962, 12.603], [5.612, 2.562, 9.926], [6.678, 5.038, 9.376], [6.435, 10.212, 6.371], [4.238, 3.925, 7.579], [0.368, 8.5, 15.958], [4.31, 6.599, 7.459], [9.841, 5.377, 13.688], [3.308, 7.849, 7.169], [2.05, 3.509, 11.327], [1.127, 7.721, 9.249], [9.856, 1.028, 10.036], [7.058, 3.302, 6.059], [1.074, 9.195, 11.803], [4.135, 5.953, 17.485], [5.545, 3.432, 5.442], [0.199, 7.421, 7.955], [1.362, 7.812, 12.57], [4.112, 0.385, 19.537], [10.456, 1.636, 17.236], [3.953, 3.754, 21.688], [0.071, 3.757, 23.163], [5.898, 1.894, 19.013], [5.715, 9.198, 19.01], [5.368, 5.509, 21.206], [2.839, 5.504, 21.4], [2.513, 0.253, 23.211], [9.621, 3.722, 19.644], [6.616, 2.003, 22.789], [2.867, 7.527, 17.846], [8.09, 5.505, 21.401], [6.617, 9.003, 22.789], [2.442, 10.047, 11.913], [9.568, 0.137, 19.546], [3.951, 3.569, 13.701], [7.762, 7.253, 23.213], [5.322, 3.757, 23.161], [5.366, 2.007, 21.203], [5.363, 5.788, 19.114], [1.368, 9.002, 22.79], [1.056, 9.949, 15.813], [1.352, 7.134, 19.13], [1.367, 5.503, 22.791], [3.954, 7.255, 21.69], [0.47, 3.31, 15.049], [5.487, 3.83, 16.224], [1.367, 2.003, 22.789], [0.072, 0.257, 23.162], [6.978, 9.017, 17.377], [9.205, 3.754, 21.689], [9.204, 7.256, 21.689], [0.071, 7.259, 23.165], [0.117, 2.008, 21.205], [9.958, 8.142, 14.699], [1.899, 4.548, 18.242], [0.18, 8.883, 19.135], [8.026, 7.419, 17.782], [2.84, 9.003, 21.401], [2.543, 4.764, 15.441], [7.907, 4.398, 16.736], [7.763, 0.253, 23.211], [4.103, 7.38, 19.586], [1.038, 1.447, 15.556], [4.677, 3.751, 19.092], [2.512, 7.251, 23.213], [2.839, 2.006, 21.4], [7.64, 2.644, 18.08], [8.089, 9.005, 21.401], [6.127, 10.44, 12.862], [2.513, 3.753, 23.214], [9.346, 7.202, 19.454], [9.203, 0.255, 21.688], [6.628, 7.454, 19.346], [0.282, 5.341, 19.011], [2.672, 2.038, 16.819], [3.952, 0.255, 21.688], [5.321, 0.258, 23.162], [0.118, 5.509, 21.206], [8.089, 2.005, 21.399], [5.321, 7.258, 23.164], [3.325, 0.309, 17.721], [0.118, 9.008, 21.205], [6.051, 1.158, 14.494], [5.213, 1.058, 17.384], [6.618, 5.503, 22.79], [5.368, 9.007, 21.206], [6.798, 0.27, 19.558], [7.046, 5.452, 18.119], [7.763, 3.753, 23.213], [3.469, 3.997, 17.081], [8.479, 7.007, 14.047], [9.651, 1.238, 14.241], [1.515, 7.403, 16.343], [2.529, 1.059, 14.164], [1.89, 9.543, 18.433], [0.205, 6.325, 12.033], [0.693, 5.014, 15.928], [8.185, 6.367, 16.03], [6.343, 0.039, 16.146], [9.427, 1.949, 18.794], [5.852, 6.408, 11.496], [9.772, 3.124, 11.871], [9.514, 3.339, 13.79], [5.128, 7.204, 13.079], [9.754, 4.892, 17.341], [10.349, 10.016, 12.45], [5.788, 3.091, 14.39], [4.221, 9.022, 17.42], [9.83, 8.524, 17.29], [4.952, 9.072, 13.539], [6.138, 3.178, 12.389]]}, "run_times": ["melt and quench of 2 cells with the learned potential PET-MAD, 64 runs (165 atoms): 2,043 to 7,352 s each on 4 vCPUs (AMD EPYC, Intel Xeon).", "r²SCAN relaxation, 126 runs (165 atoms): 115 to 735 s each on 16 vCPUs (AMD EPYC, Intel Xeon).", "HSE06 single point, 3 runs (165 atoms): 440 to 572 s each on 16 vCPUs (AMD EPYC)."]}